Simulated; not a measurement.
{"formula": "ErZn", "space_group": "Pm-3m", "property": "phonon spectrum", "method": {"name": "harmonic phonons by finite displacements in r²SCAN", "program": "Our DFT code for the forces and phonopy 4.13 for the interpolation, with our own scripts for the force constants and sums", "known_error": "In our tests on crystals that r²SCAN makes metals without moments, the entropy at 298 K was typically 2% from the measured one and at worst 13% too low (13 crystals), the highest optical frequency at Γ, without any longitudinal shift, typically 4% and at worst 14% (14), and the zone's boundary wasn't tested."}, "notes": ["The force constants are from frozen waves at 10 distinct wavevectors, on a superlattice that is at least 14 Å across.", "The electrons are smeared by 0.15 eV, which weakens any anomaly that comes from the Fermi surface.", "The sums over the modes are given whether or not the crystal survives to each temperature, and leave out anharmonicity, thermal expansion and the electrons' part.", "The sums also lack the part of the 4f electrons that are held in the core.", "The k-points can move a metal's low modes far: in our tests a denser mesh raised one by half in one metal, and made a large imaginary one real in another.", "An instability that the Fermi surface causes between the calculated wavevectors could be missed, as could a weak one to a uniform strain.", "The Debye temperature is that of a Debye spectrum with the same mean frequency, and can lie far from the usual one, which rests on the sound waves.", "The dispersion's lines are in the reciprocal axes of the conventional cell, and run from Γ up to the wave that doubles the primitive cell. A point with * is interpolated, which is least sure for the lowest branches, and can make a real mode imaginary.", "Our tests of these vibrations against measurement had no crystal with a partly filled 4f shell in the core.", "The remaining notes are on the crystal's structure and ground state.", "Er is calculated as trivalent, with its 4f electrons held in the core, so their moment and levels are left out. Its PAW file is pslibrary's, regenerated with an added f projector that was set by agreement with VASP."], "values": {"has_imaginary_modes": false, "highest_frequency_cm-1": 147, "optical_frequencies_at_gamma_cm-1": [138, 138, 138], "frequencies_at_zone_boundary_cm-1": {"M": [44, 44, 45, 128, 147, 147], "X": [80, 80, 110, 110, 126, 126], "R": [107, 107, 107, 116, 116, 116]}, "dispersion_cm-1": {"(ζ, 0, 0)": {"ζ = 0": [0, 0, 0, 138, 138, 138], "ζ = 1/8*": [27, 27, 39, 137, 137, 138], "ζ = 1/4": [52, 52, 72, 133, 133, 134], "ζ = 3/8*": [72, 72, 95, 123, 129, 129], "ζ = 1/2": [80, 80, 110, 110, 126, 126]}, "(ζ, ζ, 0)": {"ζ = 0": [0, 0, 0, 138, 138, 138], "ζ = 1/8*": [25, 37, 61, 132, 136, 140], "ζ = 1/4": [47, 60, 96, 120, 130, 139], "ζ = 3/8*": [49, 56, 71, 128, 135, 141], "ζ = 1/2": [44, 44, 45, 128, 147, 147]}, "(ζ, ζ, ζ)": {"ζ = 0": [0, 0, 0, 138, 138, 138], "ζ = 1/8*": [39, 39, 71, 128, 139, 139], "ζ = 1/4": [75, 75, 77, 125, 134, 134], "ζ = 3/8*": [80, 97, 97, 124, 124, 128], "ζ = 1/2": [107, 107, 107, 116, 116, 116]}}, "density_of_states": {"bin_width_cm-1": 10, "percent_of_modes": [0, 0, 0, 1, 4, 10, 8, 8, 8, 8, 2, 5, 20, 23, 2]}, "mean_frequency_cm-1": 101, "mean_frequency_by_element_cm-1": {"Er": 88, "Zn": 113}, "debye_temperature_of_the_mean_frequency_K": 193, "widest_gap_cm-1": 0, "zero_point_energy_meV_per_atom": 18.7, "vibrational_free_energy_meV_per_atom": {"50 K": 17, "100 K": 10, "200 K": -19, "298 K": -60, "600 K": -230, "1000 K": -516}, "vibrational_entropy_J_per_K_mol_atoms": {"50 K": 7.5, "100 K": 19.6, "200 K": 35.2, "298 K": 44.9, "600 K": 62.1, "1000 K": 74.8}, "isochoric_heat_capacity_J_per_K_mol_atoms": {"50 K": 13.2, "100 K": 20.8, "200 K": 23.8, "298 K": 24.4, "600 K": 24.8, "1000 K": 24.9}, "isochoric_specific_heat_at_298_K_J_per_g_K": 0.21, "mean_on_site_force_constant_N_per_m": {"Er": 86, "Zn": 53}, "rms_displacement_along_one_axis_at_298_K_Å": {"Er": 0.095, "Zn": 0.115}, "rms_displacement_along_one_axis_at_0_K_Å": {"Er": 0.036, "Zn": 0.051}}, "structure": {"cell": {"a": 3.509}, "sites": [["Er", "1a", 0, 0, 0], ["Zn", "1b", 0.5, 0.5, 0.5]], "relaxed_in": "r²SCAN", "starting_structure": "a calculated one from the Materials Project"}, "ground_state": {"method": "r²SCAN", "program": "our DFT code", "energy_above_hull_meV_per_atom": 0, "magnetic_order_without_4f_moments": "none"}, "notes_on_the_results": {"notes": ["The zone's boundary is listed only where a wave doubles the cell. The softest mode there has 57% of its kinetic energy on Zn and 43% on Er. Zn moves furthest.", "The spectrum has no gap wider than 6 cm⁻¹."]}, "run_times": {"this_property": ["Our DFT code, r²SCAN single point (2 atoms, 6,912 k-points): 19 s on 4 vCPUs (Intel Xeon).", "Our DFT code, r²SCAN single point, 11 runs: from 25 s (2 atoms, 6,912 k-points) to 5.8 min (8 atoms, 1,728 k-points) on 16 vCPUs, summing to 31 min.", "phonopy, phonon spectrum and thermal properties from given force constants (2 atoms): 1 s on 4 vCPUs (Intel Xeon).", "phonopy, phonon density of states from given force constants (2 atoms): 2 s on 4 vCPUs (AMD EPYC).", "phonopy, phonon dispersion from given force constants (2 atoms): 1 s on 4 vCPUs (AMD EPYC).", "Together these used 8.2 vCPU-hours."]}}